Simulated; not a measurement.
{"formula": "La2Au3Al4Sb", "space_group": "P-4m2", "property": "Bader charges", "method": {"name": "r²SCAN, with Bader's analysis of the density", "program": "our DFT code", "known_error": "In our tests on over 100 crystals, our DFT code's and VASP's mean charges of an element differed by 0.01 e in the median, and by about 0.3 e at most, in perchlorates, where our DFT code's match a calculation with all the electrons."}, "notes": ["Sites are numbered by element in the order of the structure's list, and are given only where an element's atoms differ by 0.05 e or more.", "A Bader charge is not an oxidation state: in a salt it's usually smaller, and in an alloy it also counts how the atoms share the space.", "Our own script averages the atoms' charges, and gives any maximum of the density on a bond between two like atoms of a non-metal or metalloid to those atoms.", "Electrons between the atoms, as in an electride, count as an atom's unless the density has a maximum there.", "The values leave out spin–orbit coupling."], "structure": {"cell": {"a": 4.522, "c": 10.535}, "sites": [["La", "2g", 0, 0.5, 0.256], ["Au", "1a", 0, 0, 0], ["Au", "2g", 0, 0.5, 0.6225], ["Al", "1c", 0.5, 0.5, 0.5], ["Al", "1d", 0, 0, 0.5], ["Al", "2g", 0, 0.5, 0.856], ["Sb", "1b", 0.5, 0.5, 0]], "relaxed_in": "r²SCAN", "starting_structure": "a calculated one from the Alexandria database"}, "values": {"mean_charges_e": {"La": 1.53, "Au": -2.62, "Al": 1.52, "Sb": -1.27}, "charges_of_unlike_sites_e": {"Au1": -1.8, "Au2": -3.03, "Al1": 1.6, "Al2": 1.57, "Al3": 1.46}, "mean_basin_volumes_Å3": {"La": 23.0, "Au": 33.5, "Al": 9.7, "Sb": 30.4}}, "ground_state": {"method": "r²SCAN", "program": "our DFT code", "energy_above_hull_meV_per_atom": 115, "magnetic_order": "none"}, "run_times": {"this_property": ["Our DFT code, r²SCAN single point with Bader charges (10 atoms, 384 k-points): 20 s on 4 vCPUs (AMD EPYC)."]}}